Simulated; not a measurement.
{"formula": "CeP2", "space_group": "P2_1/c", "property": "a calculation that gave no result", "of": {"calculation": "small strains"}, "method": {"name": "small strains, for the crystal as relaxed in r²SCAN", "program": "The DFT code for the ground state"}, "notes": ["The remaining notes are on the crystal's structure and ground state.", "r²SCAN leaves the 4f electron of trivalent Ce at the Fermi level, which can make an insulator a metal. A partly filled 4f shell has several states in r²SCAN, and a calculation can end in one that is up to 0.1 eV per atom above the lowest.", "r²SCAN can give a metal moments that are too large, or that the real one lacks, and can choose the wrong order."], "caution": "The crystal's structure or ground state is in some doubt; see the notes after the results.", "structure": {"cell": {"a": 4.082, "b": 6.567, "c": 10.144, "beta": 105.96}, "sites": [["Ce", "4e", 0.0798, 0.1837, 0.3598], ["P", "4e", 0.307, 0.6223, 0.4526], ["P", "4e", 0.4672, 0.1606, 0.6648]], "relaxed_in": "r²SCAN", "starting_structure": "a calculated one from the Materials Project"}, "ground_state": {"method": "r²SCAN", "program": "dft", "energy_above_hull_meV_per_atom": 1, "magnetic_order": "ferromagnetic", "kind_of_order_is_decided_in_this_method": false}, "notes_on_the_results": {"notes": ["A strained cell's electrons did not reach self-consistency.", "The remaining notes are on the crystal's structure and ground state.", "The magnetic order is undecided, since the lowest states are too close to rank with confidence."]}, "run_times": {"this_calculation": ["r²SCAN relaxation in a fixed cell for the elastic constants, with its SCF unconverged, 8 runs (12 atoms, 1,120 k-points, spin-polarised): 9.6 to 22 min each on 16 vCPUs (AMD EPYC), summing to 1.9 h.", "r²SCAN relaxation in a fixed cell for the elastic constants, 2 runs (12 atoms, 1,120 k-points, spin-polarised, 6 steps): 20 to 28 min each on 16 vCPUs (AMD EPYC).", "Together these used 43 vCPU-hours."]}}